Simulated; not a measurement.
{"formula": "Ga4GeSb2Se", "space_group": "I-42m", "property": "refractive index and optical absorption", "method": {"name": "r²SCAN+rVV10 by independent particles, moved to HSE06's gap, without excitons, local fields, phonons or spin–orbit coupling", "program": "dft", "known_error": "In our tests on 54 crystals with direct gaps over 1.2 eV, it missed the refractive index measured below the gap by 3% on average, while Abbe numbers were about a quarter too high, and absorption near the edge was often only half the measured."}, "notes": ["The remaining notes are on the crystal's structure and ground state.", "The ground state's two gaps alone don't show whether spin–orbit coupling has inverted the bands.", "With spin–orbit coupling a gap in r²SCAN+rVV10 is usually too narrow, unless the bands are inverted, so it needn't be nearer the real one than the gap without."], "caution": "Some of these results are doubtful; see the notes after them.", "structure": {"cell": {"a": 5.921, "c": 11.855}, "sites": [["Ga", "8i", 0.2395, 0.2395, 0.1182], ["Ge", "2a", 0, 0, 0], ["Sb", "4d", 0, 0.5, 0.25], ["Se", "2b", 0, 0, 0.5]], "relaxed_in": "r²SCAN+rVV10", "starting_structure": "a calculated one from the Alexandria database"}, "values": {"refractive_index_at_long_wavelengths": 3.62, "electronic_permittivity": 13.1, "refractive_index_at_589_nm": 4.43, "refractive_index_at_589_nm_by_polarisation": {"across c": 4.31, "along c": 4.66}, "birefringence_at_long_wavelengths": 0.055, "birefringence_at_589_nm": 0.354, "abbe_number": null, "onset_of_direct_absorption_at_1_per_μm_eV": 0.8, "onset_above_band_gap_eV": 0.08, "onset_of_direct_absorption_at_10_per_μm_eV": 1.92, "direct_absorption_at_589_nm_per_μm": 23, "efficiency_of_an_ideal_solar_cell_0.5_μm_thick_by_direct_absorption_percent": 22.0}, "ground_state": {"method": "r²SCAN+rVV10", "program": "dft", "energy_above_hull_meV_per_atom": 27, "magnetic_order": "none"}, "notes_on_the_results": {"notes": ["Every transition is moved up by 0.35 eV, which makes the least direct gap 0.72 eV, as in HSE06. That is also its band gap.", "The transition across r²SCAN+rVV10's least direct gap, at Γ, is allowed: its Kane energy 2|p|²/m is 7.4 eV, as a mean over polarisations (11 across c and 0.00 along c). That is summed over the 2 transitions within about 0.03 eV of the lowest. Another strong transition lies only 0.05 eV higher, and isn't counted.", "The polarisations' onsets lie close together: their spread, from where one reaches 1 per μm to where all do, is 0.05 eV.", "Up to 8 eV, the mean ε₂, smoothed, has a peak of 20 at 4.4 eV.", "Light of 589 nm lies above the direct gap, so the index there is the real part of a complex one, which we haven't tested and which can change fast with the wavelength. The mean index doesn't rise from 656 nm to 486, where it is 4.32 and 4.05, so it has no Abbe number.", "Sunlight (AM1.5G) offers 59.7 mA/cm² above the band gap of 0.72 eV, of which a film 500 nm thick on a mirror, with no reflection at its front, absorbs 54.4. With only the radiative loss of a perfect absorber with that gap, a film's efficiency would be 22.0%.", "Spin–orbit coupling, which is left out, narrows the least direct gap by 0.20 eV, and may move the onsets by as much.", "The onsets share the error of HSE06's gap. In our tests on 27 semiconductors to which it gave under 1 eV, HSE06 missed the measured gap by 0.2 eV on average.", "The remaining notes are on the crystal's structure and ground state.", "In r²SCAN+rVV10, a gap as narrow as this crystal's is often half the real one, or less."]}, "run_times": {"this_property": ["HSE06 single point with band energies (8 atoms, 75 k-points, bands at 1 k-point): 48 s on 16 vCPUs (Intel Xeon).", "r²SCAN+rVV10 single point with independent-particle optics, 2 runs (8 atoms, 147 k-points): 25 s (1 k-point for the optics, 11 empty bands) and 3.8 min (39 empty bands) on 4 vCPUs (AMD EPYC).", "Together these used 30 vCPU-minutes."]}}